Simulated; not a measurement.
{"formula": "SrC2O2N2", "space_group": "R3c", "property": "point defect", "of": {"defect": "interstitial Sr"}, "method": {"name": "r²SCAN supercell at one k-point, searched from several starting structures in PBEsol, corrected for its size, and set against HSE06's band edges", "program": "VASP 6.6.1, with our DFT code for the band edges and the permittivity, and pydefect 0.10.1 for the correction"}, "notes": ["Charges from +2 to 0 were calculated, in a supercell of 84 atoms whose images lie 10.8 Å apart. There, at one mean-value k-point, away from Γ, VASP relaxed six defect structures with PBEsol, and then, with r²SCAN, the best at each charge that the defect held. A relaxation stops, often at its first step in the second functional, once it is predicted to gain under 4 meV more in the first or 8 meV in the second, and that gain is counted. One that runs out of steps may have up to 50 meV left. The size correction (after Kumagai and Oba) uses a static permittivity of 8.8 to 8.9 by axis.", "Only its likeliest places were calculated, so a lower one may have been missed. Only the nearest neighbours are listed, so longer bonds may be left out.", "The remaining notes are on the crystal's structure and ground state.", "The gap in r²SCAN is typically 20 to 30% too narrow, by our tests."], "caution": "Some of these results are doubtful; see the notes after them.", "structure": {"cell": {"a": 11.914, "c": 12.56}, "sites": [["Sr", "18b", 0.0049, 0.3573, 0], ["C", "18b", 0.1204, 0.022, 0.1416], ["C", "18b", 0.1263, 0.0423, 0.8811], ["O", "18b", 0.141, 0.4278, 0.8132], ["O", "18b", 0.1704, 0.4175, 0.5421], ["N", "18b", 0.023, 0.1247, 0.6405], ["N", "18b", 0.0442, 0.1306, 0.3827]], "relaxed_in": "r²SCAN", "starting_structure": "a measured one from the Crystallography Open Database"}, "values": {"stable_charges": null, "transition_levels": null, "formation_energy_with_fermi_level_at_valence_band_top_eV": null, "formation_energy_with_fermi_level_in_mid_gap_eV": null}, "ground_state": {"method": "r²SCAN", "program": "our DFT code", "energy_above_hull_meV_per_atom": 0, "magnetic_order": "none"}, "notes_on_the_results": {"notes": ["The band edges are HSE06's, by our DFT code, 5.4 eV apart. Aligned by the mean electrostatic potential, HSE06's valence-band top lies 0.54 eV below r²SCAN's, and its conduction-band bottom 0.39 eV above r²SCAN's, whose gap is 4.45 eV with the supercell's settings. Unless it is said below, a deep level stays put while those edges move, so its depth changes by that edge's shift.", "The defect's levels aren't settled, since at a charge of +2 and 0 the whole cell rearranged. Started from the same rearrangement, the perfect supercell gains nothing that matters in PBEsol, so the rearrangement is the defect's own, and reaches too far for this cell.", "The study goes on without counting those runs of the defect, so none of the numbers below is settled. That leaves no calculated state at a charge of 0, though one there may be stable. It may lie far lower, so any formation energy below may be far too high, and any charge beyond those that were calculated is a guess. As the Fermi level rises through the gap, the defect's charge goes from +2 to +1, then 0. (+2/+1) lies 3.67 eV above the valence-band top and 1.71 eV below the conduction-band bottom: its electron traps itself on and around one C (one with 2 N and 1 O neighbours). That comes from the closed shell's own orbital, counted from the band edge, which avoids the self-interaction that spreads such a carrier. This level moves with that edge, so HSE06's shift is no part of its depth. In our tests an electron that spreads this far over its neighbours came out up to 1 eV deeper than in HSE06, where that charge often wasn't stable. (+1/0) isn't settled: at a charge of 0, a state that holds its electron may be missing. It isn't known whether the defect can turn negative.", "At a charge of +2, it has 4 O at 2.38 to 2.72 Å, 3 N at 2.64 to 2.94 Å and 1 C at 2.80 Å, and 2 Sr atoms have moved 1.0 to 1.1 Å away from it. At a charge of +1 the defect has the trapped electron. 32% of its orbital is on one C, with 16% on one O, 27% in all on three N and 6% on one Sr nearby. The C's bond to O, of 1.31 Å, lengthens by 0.07 Å, and its 2 bonds to N, of 1.33 to 1.36 Å, lengthen by 0.05 Å. The C moves 0.20 Å out of the plane of those three.", "Formation energy, not settled: 2.79 eV with the Fermi level in mid-gap (−2.58 eV at the valence-band top and 6.21 eV or less at the conduction-band bottom), with a chemical potential, counted from the element at 0 K, of −3.86 eV for Sr, in equilibrium with elemental C, solid SrCN₂ from the Materials Project and solid SrCO₃ from the Materials Project. By these energies the crystal can't form from N₂ and O₂ at 1000 K and 1 bar (−1.03 eV for N and −1.10 eV for O), so the growth that needs the least of those gases is taken, whether or not it is the best. Where the energy is below zero, the defect would form until it had moved the Fermi level.", "At a charge of +1 the defect can capture a hole from the valence-band top, which frees 3.67 eV. Its luminescence isn't settled, since its levels aren't, so these numbers are only for information. The atoms then move, by 3.3 amu^½ Å in mass-weighted distance, and give 1.53 eV to phonons, so the emission peaks at 2.14 eV. Of that relaxation, 0.35 eV is the correction for the cell's size, mostly for the ions' polarisation beyond it. The motion and its forces are only those within the cell. By the forces that set off that motion, the phonons' mean energy is 105 meV, and so the Huang–Rhys factor is 15. That makes the band 0.94 eV wide at half its height in the cold, and 0.96 eV at 300 K. The two states' parabolas cross 0.75 eV up, which is the classical barrier to capture without light. Any error in HSE06's gap passes into these energies.", "At a charge of +2 and 0 at least one starting structure didn't settle, or rearranged the whole cell, and is left out.", "These further numbers aren't settled. States at a charge of +2 and 0 aren't counted, since the whole cell rearranged. If they are counted, then by r²SCAN's own states, at +2, +1 and 0, without the trapped one, the metastable (+1/0) lies 1.52 eV below the conduction-band bottom, and (+2/0) lies 1.06 eV below the conduction-band bottom. A carrier in a wide orbital is counted from its band edge there, and moves with it from r²SCAN to HSE06. The energy of so spread an electron depends on the cell. At its one k-point, the perfect crystal's lowest empty level lies 0.00 eV above the conduction-band bottom. The formation energy in mid-gap is then 2.60 eV, under the conditions of growth that favour the defect most."], "on_the_method": {"known_error": "This sort of defect wasn't checked systematically, but donors' levels deeper than 0.1 eV were 0.4 eV from measured ones on average, and anion vacancies' 0.6 eV; formation energies were 0.5 eV off for Schottky and Frenkel pairs, nearly all in halides, and a like calculation of neutral oxygen vacancies was 0.8 eV off."}}, "run_times": {"this_property": ["Our DFT code, r²SCAN single point (42 atoms, 3×3×3 k-mesh): 23 s on 4 vCPUs (Intel Xeon 6975P-C).", "Our DFT code, HSE06 single point with band energies (42 atoms, 3×3×3 k-mesh, bands at 1 k-point): 2.4 min on 16 vCPUs (AMD EPYC).", "Our DFT code, r²SCAN single point with band energies (42 atoms, 54 k-points, bands at 4 k-points): 15 s on 16 vCPUs (AMD EPYC).", "Our DFT code, r²SCAN DFPT Γ-point phonons, permittivity and Born charges with their ground state (42 atoms, 3×3×3 k-mesh, further k-points of its own for the field's response): 3.0 min on 16 vCPUs (AMD EPYC).", "pydefect, finite-size charge corrections, 13 runs: 2 to 4 s each on 4 vCPUs, summing to 36 s.", "Its runs, timed or not, include those on the perfect crystal, and any on an element, but not those behind its hull of competing phases."]}}